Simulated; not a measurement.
{"formula": "Na2Mg2US6", "space_group": "C2/m", "property": "orbital make-up of the electronic states", "method": {"name": "r²SCAN, with Löwdin's projections of the states", "program": "our DFT code", "known_error": "In our tests on 61 crystals, our DFT code and VASP agreed within 0.05 eV on a centre and 1 point on a share nine times in ten, but another choice of orbitals often changes a share by 10 to 60% of itself, and typically moves a centre by 0.1 eV, or by 0.3 for an early metal's d and 0.7 for a metal's p."}, "notes": ["Our DFT code projects the states on free atoms' orbitals, made orthogonal by Löwdin's method, and our own script averages over energy, so counts and shares are approximate.", "A shell's centre is the mean energy of the middle 80% of its filled states, over all its element's atoms, and its marks are the means around their 10% and 90% points. Its count includes its share of the bonds, so a formally empty shell has one too.", "Energies are from the valence-band top, and states are counted down to −12 eV, or −17 for U 6d and S 3p. A shell may have gaps between its marks, so its centre is a mean and needn't be a level. Weight in a distant band can pull a mark far out, and the centre too.", "In reality the 5f states of U are much changed by spin–orbit coupling and by correlation, which are left out, so their figures are only a rough guide.", "The shares of the highest filled and the lowest empty state are means over any states that are degenerate with them. Those within 0.3 eV can differ, since a flatter band nearby can outweigh that state.", "The rest of the states lies in shells that aren't named, such as most elements' outer s, or in no orbital, as between the atoms. Most metals' empty p shells aren't projected on, so their neighbours' counts and shares take in part of that weight.", "The d shell of U is wide enough to take in part of the neighbours' states, so its weight in the filled states can be too high.", "The remaining notes are on the crystal's structure and ground state.", "With spin–orbit coupling a gap in r²SCAN is usually too narrow, so it needn't be nearer the real one than the gap without."], "values": {"filled_shells": {"U 6d": {"electrons_per_atom": 2.9, "centre_eV": null, "lower_mark_eV": null, "upper_mark_eV": -1.6}, "U 5f": {"electrons_per_atom": 2.8, "centre_eV": -1.1, "lower_mark_eV": -2.4, "upper_mark_eV": -0.6}, "S 3p": {"electrons_per_atom": 4.8, "centre_eV": -1.65, "lower_mark_eV": -3.2, "upper_mark_eV": -0.5}}, "shares_within_0.3_eV_of_the_valence_band_top_percent": {"S 3p": 96, "U 5f": 2, "the rest": 2}, "shares_within_0.3_eV_of_the_conduction_band_bottom_percent": {"U 5f": 99}, "shares_of_the_highest_filled_state_percent": {"S 3p": 99, "the rest": 1}, "shares_of_the_lowest_empty_state_percent": {"U 5f": 99, "the rest": 1}}, "structure": {"cell": {"a": 6.503, "b": 11.194, "c": 7.041, "beta": 108.09}, "sites": [["Na", "4g", 0, 0.169, 0], ["Mg", "4h", 0, 0.3323, 0.5], ["U", "2c", 0, 0, 0.5], ["S", "4i", 0.2538, 0, 0.2865], ["S", "8j", 0.2353, 0.1638, 0.7165]], "relaxed_in": "r²SCAN", "starting_structure": "a calculated one from the Alexandria database"}, "ground_state": {"method": "r²SCAN", "program": "our DFT code", "energy_above_hull_meV_per_atom": 56, "magnetic_order": "none"}, "notes_on_the_results": {"notes": ["Part of U 6d lies far down, among the s bands, which pull its lower mark down to −11.6 eV, and can pull its centre too, which comes out at −4.58 eV, so neither is given as a value.", "The remaining notes are on the crystal's structure and ground state.", "At its size, the gap in r²SCAN is typically 20 to 40% too narrow, by our tests, and can be under half the real one."]}, "run_times": {"this_property": ["Our DFT code, r²SCAN single point with density of states (11 atoms, 100 k-points, 900-point k-mesh for the density of states): 26 s on 16 vCPUs (Intel Xeon)."]}}